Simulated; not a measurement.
{"formula": "CaPdF4", "space_group": "I4/mcm", "property": "effective masses", "method": {"name": "r²SCAN without spin–orbit coupling or phonons, as the bare bands' conductivity masses, averaged over each edge's carriers at 300 K", "program": "The DFT code and BoltzTraP2 26.3.1"}, "notes": ["A carrier's mass is the harmonic mean over directions.", "The distance to the next band is the least at one k-point, among the states within 0.1 eV of the edge.", "Coordinates of k are in the reciprocal axes of the conventional cell.", "The remaining notes are on the crystal's structure and ground state.", "In our tests on compounds of Rh, Ir, Pd, Pt or Au with oxygen or a halogen, the gap in r²SCAN was typically 30 to 50% narrower than HSE06's, which may itself be too wide."], "caution": "Some of these results are doubtful; see the notes after them.", "values": {"electron_mass_mₑ": 2.1, "electron_masses_by_direction_mₑ": {"in the ab plane": 3.6, "along c": 1.1}, "electron_density_of_states_mass_mₑ": 3.9, "effective_density_of_conduction_states_at_300_K_per_cm3": 1.9e+20, "conduction_bottom_at": "zone-boundary point k = (0.5, 0.5, 0)", "distance_to_the_next_conduction_band_eV": 0.24, "hole_mass_mₑ": 13, "hole_masses_by_direction_mₑ": {"in the ab plane": 19, "along c": 7.8}, "hole_density_of_states_mass_mₑ": 15, "effective_density_of_valence_states_at_300_K_per_cm3": 1.4e+21, "valence_top_at": "zone-boundary point k = (0.5, 0.5, 0)", "distance_to_the_next_valence_band_eV": 0.0}, "structure": {"cell": {"a": 5.529, "c": 10.527}, "sites": [["Ca", "4a", 0, 0, 0.25], ["Pd", "4d", 0, 0.5, 0], ["F", "16l", 0.1766, 0.6766, 0.136]], "relaxed_in": "r²SCAN", "starting_structure": "a calculated one from the Materials Project"}, "ground_state": {"method": "r²SCAN", "program": "dft", "energy_above_hull_meV_per_atom": 8, "magnetic_order": "none"}, "notes_on_the_results": {"notes": ["The gap of these bands, 1.48 eV, is well under HSE06's with spin–orbit coupling, 3.40, so their edges may be other states than the real ones, or have other shapes.", "The remaining notes are on the crystal's structure and ground state.", "Learned potentials relaxed some other structures of this formula and put them higher, and DFT didn't calculate them, so one may still be lower."], "on_the_method": {"known_error": "We have no test on bands as narrow as its holes', whose masses depend strongly on the functional, and whose real carriers often hop as small polarons."}}, "run_times": {"this_property": ["r²SCAN single point with band energies (12 atoms, 75 k-points, bands at 46 k-points): 6 s on 4 vCPUs (AMD EPYC).", "r²SCAN single point with band energies, 4 runs (12 atoms, 75 k-points): from 3 s (bands at 124 k-points) to 15 s (bands at 320 k-points) on 16 vCPUs (AMD EPYC), summing to 38 s.", "BoltzTraP2, band interpolation and Boltzmann transport (12 atoms, 4 bands, 340 irreducible k-points): 6 s on 4 vCPUs (AMD EPYC).", "Together these used 11 vCPU-minutes."]}}